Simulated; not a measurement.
{"formula": "AcCm3N4", "space_group": "Amm2", "property": "relaxed structure and formation energy", "method": {"name": "r²SCAN", "program": "dft", "known_error": "On compounds of Pa to Cm in our tests, with or without rVV10, it missed over 50 measured formation enthalpies by 0.07 to 0.08 eV per atom and 147 volumes by 2.2% on average."}, "notes": ["DFT took every step of the relaxation. No distortion of lower symmetry was looked for, except any that an order of spins or orbitals brings, so the crystal may be unstable against one.", "The values with spin–orbit coupling rest on a further run, with no atom moved and the spins started along c. All the others leave it out. With Pa to Cm we haven't tested the coupling's effect on the formation energy against measurement, and it can differ much between functionals and between programs.", "The hull is built from a list of measured and predicted phases of these elements, in the same method. Most of those were relaxed by a learned potential and then loosely by DFT, which in a few left the potential's cell as it was.", "In our tests the cohesive energies of Th to Cm missed by up to 1 eV per atom.", "The density takes Cm's mass number as 247.", "A label such as Cm1 counts that element's sites, in the structure's order.", "The formation energy is relative to fcc Ac, antiferromagnetic distorted double hcp Cm and N₂ molecules.", "Our list of phases has no other structure of this formula, so none was compared.", "Nearly all the compounds of Cm from which the hull is built are copies of like elements' compounds, so a missing competing phase is likelier than usual.", "r²SCAN can choose the wrong magnetic order in a metal."], "caution": "Some of these results are doubtful; see the notes after them.", "values": {"formation_energy_eV_per_atom": -1.45, "energy_above_hull_meV_per_atom": 52, "cohesive_energy_eV_per_atom": 5.7, "band_gap_eV": 0.0, "states_at_fermi_level_per_eV_per_atom": 0.02, "unenhanced_sommerfeld_coefficient_mJ_per_K2_per_mol_of_atoms": 0.05, "density_g_per_cm3": 12.23, "volume_Å3_per_atom": 17.39, "magnetic_order": "ferromagnetic", "kind_of_order_is_decided_in_this_method": true, "net_moment_μB_per_formula_unit": 21.0, "formation_energy_with_spin_orbit_eV_per_atom": -1.452, "band_gap_with_spin_orbit_eV": 0.0, "states_at_fermi_level_with_spin_orbit_per_eV_per_atom": 0.018, "dimensions_of_bonding": 3, "is_polar": true, "nearest_neighbours_Å": {"Cm–N": 2.32, "Ac–N": 2.61}, "neighbours": {"Ac": "6 N (1 at 2.61, 4 at 2.64 and 1 at 2.89 Å), 2 Ac at 3.60 Å and 10 Cm (2 at 3.61, 4 at 3.68 and 4 at 3.71 Å) [AcN₆ octahedron, uneven bonds, angles 83 to 97°]", "Cm1": "6 N (1 at 2.49, 4 at 2.50 and 1 at 2.71 Å), 10 Cm (2 at 3.60, 4 at 3.64 and 4 at 3.75 Å) and 2 Ac at 3.61 Å [CmN₆ octahedron, angles 83 to 97°]", "Cm2": "6 N (5 at 2.32 to 2.57 and 1 at 3.03 Å), 8 Cm at 3.58 to 3.75 Å and 4 Ac (2 at 3.68 and 2 at 3.71 Å) [CmN₆ octahedron, uneven bonds, angles 83 to 97°]", "N1": "5 Cm (4 at 2.54 and 1 at 2.71 Å) and 1 Ac at 2.61 Å", "N2": "5 Cm (1 at 2.49 and 4 at 2.57 Å) and 1 Ac at 2.89 Å", "N3": "4 Cm (1 at 2.32, 2 at 2.50 and 1 at 3.03 Å) and 2 Ac at 2.64 Å"}, "lowest_mixture_of_other_formulas": [{"formula": "CmN", "space_group": "Fm-3m", "share_of_atoms": 0.75, "formation_energy_eV_per_atom": -1.573, "structure_is_by_analogy": true}, {"formula": "AcN", "space_group": "P6_3mc", "share_of_atoms": 0.25, "formation_energy_eV_per_atom": -1.291, "structure_is_from": "the Materials Project"}], "energy_above_that_mixture_meV_per_atom": 52}, "structure": {"cell": {"a": 3.603, "b": 7.224, "c": 10.688}, "sites": [["Ac", "2a", 0, 0, 0], ["Cm", "2a", 0, 0, 0.4973], ["Cm", "4e", 0.5, 0.2481, 0.2532], ["N", "2a", 0, 0, 0.2439], ["N", "2a", 0, 0, 0.7299], ["N", "4e", 0.5, 0.2369, 0.4699]], "relaxed_in": "r²SCAN", "before_relaxation": {"source": "a guess, made by putting other elements into a known structure and scaling its cell", "space_group": "Cmmm", "cell": {"a": 7.251, "b": 10.228, "c": 3.611}, "sites": [["Ac", "2a", 0, 0, 0], ["Cm", "2b", 0.5, 0, 0], ["Cm", "4f", 0.25, 0.25, 0.5], ["N", "4h", 0.2658, 0, 0.5], ["N", "4i", 0, 0.2571, 0]]}}, "notes_on_the_results": {"notes": ["The states at the Fermi level are averaged over about 0.1 eV. The mesh of k-points doesn't resolve so few, so they and the Sommerfeld coefficient are only rough.", "The crystal's relaxation began in space group Cmmm with 8 atoms in the primitive cell, and didn't keep that symmetry.", "Through its 6 N, Ac shares edges with 2 Ac and 10 Cm, and corners with 6 Cm. Through its 6 N, Cm1 shares edges with 2 Ac and 10 Cm, and corners with 6 Ac. Through its 6 N, Cm2 shares edges with 4 Ac and 8 Cm, and corners with 6 Cm (Cm–N–Cm 169 to 176°).", "Actinium and curium have no stable isotopes, so this crystal is radioactive.", "It has no gap, as the valence and conduction bands overlap, by at least 0.16 eV.", "With spin–orbit coupling it has no gap, as the valence and conduction bands, of both spins together, touch. Without it there is none, as they overlap by at least 0.13 eV.", "Its bands, in r²SCAN, touch or overlap only slightly, and that functional can close a real gap."]}, "run_times": {"relaxation_and_ground_state": ["r²SCAN single point, 6 runs (8 atoms, spin-polarised): from 35 s (80 k-points) to 1.7 min (240 k-points, light settings) on 4 vCPUs (Intel Xeon), summing to 6.9 min.", "r²SCAN single point, 16 runs (spin-polarised): from 13 s (16 atoms, 120 k-points, light settings) to 3.7 min (16 atoms, 336 k-points) on 16 vCPUs, summing to 19 min.", "r²SCAN relaxation, 2 runs (spin-polarised): 34 s (8 atoms, 250 k-points, 6 steps) and 6.5 min (16 atoms, 336 k-points, 19 steps) on 16 vCPUs (AMD EPYC).", "r²SCAN single point with band energies, 6 runs (8 atoms, 600 k-points, spin-polarised): from 26 s (bands at 23 k-points) to 3.5 min (bands at 4 k-points) on 16 vCPUs, summing to 12 min.", "r²SCAN single point with density of states (8 atoms, 128 k-points, 1,024-point k-mesh for the density of states, spin-polarised): 48 s on 16 vCPUs (Intel Xeon).", "r²SCAN+SOC single point with density of states (8 atoms, 128 k-points, 1,024-point k-mesh for the density of states): 3.6 min on 16 vCPUs (Intel Xeon).", "r²SCAN+SOC single point with band energies (8 atoms, 128 k-points, bands at 17 k-points): 42 s on 16 vCPUs (AMD EPYC).", "Together these used 12 vCPU-hours."]}}